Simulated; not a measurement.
{"formula": "CH3O3PSn", "space_group": "P2_1/c", "property": "surface energy and band edges", "of": {"face": "(0 1 0)", "termination": "H, with H at 0.15 Å and C at 0.70 Å beneath it as cut"}, "method": {"name": "r²SCAN+rVV10 on a slab, with HSE06 for the band edges that are marked so", "program": "dft", "known_error": "In our tests on ten faces, ionisation energies were on average 0.4 eV off in HSE06 and 0.8 in r²SCAN, and up to 1.1 and 1.7 too low (MgO), and seven faces' affinities 0.3 and 0.4 eV off on average, and up to 0.9 and 1.2; the surface energy is untested."}, "notes": ["Layers, chains or molecules can stay where the learned potential left them, with forces under the limit, so the outer atoms' moves are unsure.", "The cut breaks no bond between nearest neighbours.", "The slab is bare and stoichiometric. A learned potential (PET-OMat) chose its cut and starting positions, from which r²SCAN+rVV10 relaxed it, with its middle held. A reconstruction may have been missed.", "The values leave out spin–orbit coupling.", "The remaining notes are on the crystal's structure and ground state.", "The gap in r²SCAN+rVV10 is typically 20 to 30% too narrow, by our tests."], "structure": {"cell": {"a": 4.56, "b": 15.077, "c": 6.539, "beta": 100.24}, "sites": [["Sn", "4e", 0.0681, 0.1617, 0.2743], ["H", "4e", 0.2978, 0.5372, 0.6154], ["H", "4e", 0.366, 0.0276, 0.7013], ["H", "4e", 0.3891, 0.1047, 0.9106], ["C", "4e", 0.4882, 0.5738, 0.6996], ["P", "4e", 0.3633, 0.6581, 0.8548], ["O", "4e", 0.151, 0.7176, 0.7063], ["O", "4e", 0.2125, 0.6123, 0.0179], ["O", "4e", 0.3613, 0.212, 0.5409]], "relaxed_in": "r²SCAN+rVV10", "starting_structure": "a measured one from the Crystallography Open Database", "slab": {"atoms": 72, "thickness_A": 30.2, "surface_cell": {"a": 4.56, "b": 6.54, "gamma": 100.2}}}, "values": {"surface_energy_J_per_m2": 0.11, "cleavage_energy_meV_per_A2": 13.3, "ionisation_energy_eV": 5.85, "electron_affinity_eV": 1.72, "ionisation_energy_hse06_eV": 6.23, "electron_affinity_hse06_eV": 1.33, "gap_at_face_eV": 4.13, "tensile_surface_stress_averaged_over_directions_N_per_m": 0.0, "outer_atoms_move_out_from_slab_middle_A": {"H": -0.01}}, "ground_state": {"method": "r²SCAN+rVV10", "program": "dft", "energy_above_hull_meV_per_atom": 0, "magnetic_order": "none"}, "notes_on_the_results": {"notes": ["Some cuts of the crystal, or forms of them, were left out for a molecule that they have, so a lower one may have been missed. A crystal with a scheduled precursor beside another sort of molecule isn't calculated here, since that molecule could be a reagent, and Schedule 2B of the Chemical Weapons Convention lists the precursor as one for chemical weapons."]}, "run_times": {"this_property": ["The learned potential PET-OMat, first guess at the structure, which DFT may not use (36 atoms): 13 s on 4 vCPUs (Intel Xeon).", "The learned potential PET-OMat, screening and relaxations of candidate slabs, 2 runs: 7.7 min (at most 200 atoms, 3 faces) and 18 min (at most 128 atoms, 11 faces) on 16 vCPUs (AMD EPYC).", "r²SCAN+rVV10 relaxation in a fixed cell, 2 runs (12 k-points, cell with vacuum, 5 steps): 7 s (36 atoms) and 40 s (72 atoms) on 16 vCPUs.", "r²SCAN+rVV10 single point, 4 runs: from 7 s (36 atoms, 6 k-points, cell with vacuum) to 39 s (72 atoms, 20 k-points, cell with vacuum) on 16 vCPUs (Intel Xeon), summing to 77 s.", "r²SCAN+rVV10 single point with band energies (72 atoms, 20 k-points, bands at 29 k-points, cell with vacuum): 22 s on 16 vCPUs (AMD EPYC).", "r²SCAN+rVV10 single point with band energies, 2 runs (36 atoms, bands at 1 k-point): 13 s (18 k-points) and 23 s (12 k-points) on 4 vCPUs (Intel Xeon).", "HSE06 single point with band energies (36 atoms, 12 k-points, bands at 2 k-points): 28 s on 16 vCPUs (AMD EPYC).", "HSE06 single point (36 atoms, 6 k-points, cell with vacuum): 31 s on 16 vCPUs (Intel Xeon).", "Together these used 7.8 vCPU-hours."]}}